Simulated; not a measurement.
{"material": "RhSn₂ on GaN(0001)", "family": "contacts to nitride semiconductors", "design": {"semiconductor": "GaN", "face": "(0001)", "contact": "RhSn2"}, "name": "RhSn₂ on GaN(0001)", "semiconductor": "GaN", "semiconductor_face": "(0001)", "contact": "RhSn2", "contact_structure": "relaxed from COD 1523795", "contact_space_group": "I4/mcm", "spin": "none, so any magnetic order is left out", "terminating_element": null, "segregated_element": null, "method": "Periodic cells of alternating semiconductor and contact, each with two interfaces and its own orientation of the contact, which takes the strain. The learned potential PET-MAD chose each cell's endings and arrangement. Our DFT code then relaxed all but the semiconductor's middle in r²SCAN (PAW, 480 eV). The potential searched cell 3 twice, on slabs with 6 and with 12 Å of the contact, and the first structure was kept unless the second was over 0.02 J/m² lower by that potential. A barrier joins r²SCAN's Fermi level to the bulk's HSE06 band edges through the electrostatic potential in that middle, with spin–orbit coupling in the valence edge. It is the named face's, and the interface energy is the mean of that face's and the opposite one's. The interface energy is against the bulk semiconductor and the strained contact, whose strain energy is the learned potential's, at the chemical potentials given, which are in the middle of any range that is left free, and against the pure element for any added atoms. That with no reservoir has each cell at the potentials that favour it least, of those that the two crystals allow. A relaxation has settled once its forces are under 0.12 eV/Å and the next step promises under 0.03 eV, or once they are under 0.35 eV/Å and two steps have gained under 0.03 eV.", "check_against_measurements": {"summary": "This method failed its comparison with measurements on such contacts. Against published electron barriers of 13 contacts on GaN and AlN, it was 1.16 eV off (root mean square), though studies of n-type and p-type layers differ by more than that among themselves. Within one study, the difference between two contacts was 1.00 eV off, which is worse than the 0.42 eV of predicting none. AlGaN₂, BN, most compounds and interface energies are unchecked. That comparison came before the search was made to favour stoichiometric faces, and a rerun of most of its cases was still worse than predicting none. The calculated gaps of GaN and AlN are 3.15 and 5.61 eV, against a measured 3.43 (Liu et al., MRS Proceedings) and 6.02 (Physical Review B 82, 075208, 2010). So these values are this method's, and aren't known to be a real contact's.", "properties": {}}, "notes": ["on this polar face the barrier is rough, as the potential's slope in the semiconductor's middle is followed in a straight line to the face", "every interface is clean and at 0 K; the search lets the outer 3 to 4 Å of each crystal mix, which for a reactive metal can take up most or all of the contact, as that may be only 11 Å thick", "the search is short and can miss the lowest arrangement, and the barriers have no image lowering or band bending", "the k-mesh is shifted to leave out the zone's centre, so states at a band's very edge aren't sampled; a negative barrier means that the Fermi level lies in the band, and its size is rough", "VASP supplied the band edges' small steps from the k-mesh to the true extrema, and the spin–orbit shift", "the search could add or remove outer atoms, so the element that meets the contact needn't be the one that usually ends this face"], "electron_barrier_eV": 0.65, "hole_barrier_eV": 2.51, "hse06_band_gap_eV": 3.15, "interface_energy_J_per_m2": 1.43, "interface_energy_with_no_reservoir_J_per_m2": 1.9, "values_are": "means over the cells", "cells_without_a_result": 0, "barrier_standard_error_eV": 0.16, "barrier_standard_error_is": "from the 0.27 eV by which such a contact's cells usually scatter", "chemical_potentials_against_the_elements_eV": {"Ga": -0.65, "N": -0.65, "Rh": -0.66, "Sn": -0.33}, "cells": [{"contact_face": "(110)", "contact_strains_percent": [5.2, -3.4], "area_angstrom2": 26.4, "formula": "Ga26N24Rh7Sn11", "electron_barrier_eV": 0.51, "hole_barrier_eV": 2.65, "interface_energy_J_per_m2": 1.23, "rough_electron_barrier_at_the_opposite_face_eV": null, "k_mesh": [6, 6, 1], "largest_force_eV_per_angstrom": 0.092, "relaxation_settled": true, "thickest_mixed_layer_angstrom": 0.0, "contact_atoms": 18, "contact_atoms_over_3.6_angstrom_from_the_semiconductors": 12, "structure_from_the_learned_potential": {"lattice_angstrom": [[0.0, 5.523, 0.0], [-4.783, -2.761, 0.0], [1.609, 2.756, 36.104]], "species": ["Sn", "Sn", "Sn", "Rh", "Rh", "Rh", "Ga", "Ga", "N", "N", "N", "Ga", "Ga", "Ga", "N", "N", "N", "Ga", "Ga", "Ga", "N", "N", "N", "Ga", "Ga", "Ga", "N", "N", "N", "Ga", "Ga", "Ga", "N", "N", "N", "Ga", "Ga", "Ga", "N", "N", "N", "Ga", "Ga", "Ga", "N", "N", "N", "Ga", "Ga", "Ga", "Ga", "N", "N", "N", "Ga", "Ga", "Sn", "Sn", "Sn", "Rh", "Rh", "Sn", "Sn", "Sn", "Sn", "Rh", "Rh", "Sn"], "cartesian_positions_angstrom": [[-4.763, -0.923, -14.004], [-3.199, 1.839, -14.004], [-1.591, -0.923, -11.77], [-1.59, 1.888, -11.855], [-3.938, 0.43, -11.804], [-4.027, 3.192, -11.805], [-3.163, 1.839, -9.948], [-0.02, 1.839, -9.947], [-0.001, 1.842, -8.071], [-3.182, 1.841, -8.072], [-1.592, -0.922, -8.107], [-0.052, 5.49, -7.465], [-3.131, -0.033, -7.466], [-1.592, 2.827, -7.458], [-3.192, 0.003, -5.507], [0.007, 0.003, -5.506], [-1.593, 2.756, -5.503], [0.002, 1.841, -4.872], [-1.593, -0.919, -4.874], [-3.187, 1.841, -4.872], [0.0, 1.841, -2.917], [-1.594, -0.92, -2.917], [-3.188, 1.841, -2.917], [-3.188, 0.0, -2.277], [0.0, 0.0, -2.277], [-1.594, 2.761, -2.277], [-3.188, 0.0, -0.32], [0.0, 0.0, -0.32], [-1.594, 2.761, -0.32], [0.0, 1.841, 0.32], [-1.594, -0.92, 0.32], [-3.188, 1.841, 0.32], [0.0, 1.841, 2.277], [-1.594, -0.92, 2.277], [-3.188, 1.841, 2.277], [-3.188, 0.0, 2.917], [0.0, 0.0, 2.917], [-1.594, 2.761, 2.917], [-3.188, -0.001, 4.882], [-0.001, -0.004, 4.88], [-1.597, 2.76, 4.882], [-0.001, 1.839, 5.489], [-1.595, -0.921, 5.503], [-3.19, 1.84, 5.503], [-1.596, -0.921, 7.48], [-3.191, 1.84, 7.48], [-0.002, 1.836, 7.457], [-1.584, 2.754, 8.076], [-3.204, -0.007, 8.076], [-0.002, 5.533, 8.084], [-0.004, 1.836, 10.778], [-1.571, 2.746, 10.055], [-3.221, -0.014, 10.056], [-0.005, 5.541, 10.072], [-1.612, -0.923, 10.635], [-3.181, 1.838, 10.636], [-1.5, 4.594, 13.282], [-3.245, 1.833, 13.285], [-4.768, -0.929, 14.157], [-2.368, 0.456, 15.417], [-2.378, 3.217, 15.417], [-4.768, 1.836, 16.177], [-1.494, 1.837, 17.621], [-3.254, -0.924, 17.623], [-4.763, 1.831, 19.151], [-2.372, 3.215, 19.861], [-2.372, 0.454, 19.862], [-4.765, -0.932, 20.813]]}, "structure_relaxed_in_r2scan": {"lattice_angstrom": [[0.0, 5.523, 0.0], [-4.783, -2.761, 0.0], [1.608, 2.732, 36.125]], "species": ["Sn", "Sn", "Sn", "Rh", "Rh", "Rh", "Ga", "Ga", "N", "N", "N", "Ga", "Ga", "Ga", "N", "N", "N", "Ga", "Ga", "Ga", "N", "N", "N", "Ga", "Ga", "Ga", "N", "N", "N", "Ga", "Ga", "Ga", "N", "N", "N", "Ga", "Ga", "Ga", "N", "N", "N", "Ga", "Ga", "Ga", "N", "N", "N", "Ga", "Ga", "Ga", "Ga", "N", "N", "N", "Ga", "Ga", "Sn", "Sn", "Sn", "Rh", "Rh", "Sn", "Sn", "Sn", "Sn", "Rh", "Rh", "Sn"], "cartesian_positions_angstrom": [[-4.795, -0.925, -14.015], [-3.172, 1.819, -14.015], [-1.598, -0.922, -11.716], [-1.594, 1.954, -11.827], [-3.891, 0.401, -11.815], [-4.086, 3.159, -11.814], [-3.16, 1.832, -9.951], [-0.026, 1.85, -9.951], [-0.002, 1.841, -8.075], [-3.186, 1.841, -8.076], [-1.594, -0.921, -8.111], [-0.054, 5.49, -7.468], [-3.134, -0.033, -7.466], [-1.594, 2.825, -7.46], [-3.193, 0.002, -5.504], [0.005, 0.002, -5.505], [-1.594, 2.756, -5.5], [0.001, 1.84, -4.876], [-1.594, -0.92, -4.878], [-3.189, 1.84, -4.876], [0.0, 1.841, -2.917], [-1.594, -0.92, -2.917], [-3.188, 1.841, -2.917], [-3.188, 0.0, -2.277], [0.0, 0.0, -2.277], [-1.594, 2.761, -2.277], [-3.188, 0.0, -0.32], [0.0, 0.0, -0.32], [-1.594, 2.761, -0.32], [0.0, 1.841, 0.32], [-1.594, -0.92, 0.32], [-3.188, 1.841, 0.32], [0.0, 1.841, 2.277], [-1.594, -0.92, 2.277], [-3.188, 1.841, 2.277], [-3.188, 0.0, 2.917], [0.0, 0.0, 2.917], [-1.594, 2.761, 2.917], [-3.186, 0.006, 4.881], [0.002, 0.002, 4.879], [-1.594, 2.767, 4.881], [0.001, 1.844, 5.496], [-1.592, -0.914, 5.508], [-3.187, 1.847, 5.508], [-1.59, -0.908, 7.477], [-3.186, 1.854, 7.477], [0.003, 1.848, 7.455], [-1.579, 2.768, 8.089], [-3.197, 0.006, 8.088], [0.003, 5.544, 8.102], [0.003, 1.855, 10.788], [-1.569, 2.77, 10.052], [-3.207, 0.007, 10.051], [0.005, 5.549, 10.078], [-1.608, -0.907, 10.669], [-3.168, 1.85, 10.67], [-1.502, 4.623, 13.297], [-3.257, 1.862, 13.299], [-4.773, -0.884, 14.062], [-2.528, 0.379, 15.403], [-2.227, 3.143, 15.395], [-4.769, 1.824, 16.163], [-1.493, 1.766, 17.614], [-3.264, -0.996, 17.615], [-4.769, 1.792, 19.156], [-2.407, 3.177, 19.847], [-2.344, 0.416, 19.865], [-4.766, -0.961, 20.78]]}}, {"contact_face": "(100)", "contact_strains_percent": [-0.9, -3.4], "area_angstrom2": 35.2, "formula": "Ga38N36Rh9Sn18", "electron_barrier_eV": 0.62, "hole_barrier_eV": 2.53, "interface_energy_J_per_m2": 1.48, "rough_electron_barrier_at_the_opposite_face_eV": null, "k_mesh": [6, 4, 1], "largest_force_eV_per_angstrom": 0.086, "relaxation_settled": true, "thickest_mixed_layer_angstrom": 0.0, "contact_atoms": 27, "contact_atoms_over_3.6_angstrom_from_the_semiconductors": 18, "structure_from_the_learned_potential": {"lattice_angstrom": [[0.0, 5.523, 0.0], [-6.377, 0.0, 0.0], [-0.829, -1.132, 39.668]], "species": ["Sn", "Sn", "Sn", "Sn", "Rh", "Rh", "Sn", "Sn", "Ga", "Ga", "N", "N", "N", "N", "Ga", "Ga", "Ga", "Ga", "N", "N", "N", "N", "Ga", "Ga", "Ga", "Ga", "N", "N", "N", "N", "Ga", "Ga", "Ga", "Ga", "N", "N", "N", "N", "Ga", "Ga", "Ga", "Ga", "N", "N", "N", "N", "Ga", "Ga", "Ga", "Ga", "N", "N", "N", "N", "Ga", "Ga", "Ga", "Ga", "N", "N", "N", "N", "Ga", "Ga", "Ga", "Ga", "N", "N", "N", "N", "Ga", "Ga", "Ga", "Ga", "N", "N", "N", "N", "Ga", "Ga", "Ga", "Ga", "Rh", "Sn", "Sn", "Sn", "Sn", "Rh", "Rh", "Sn", "Sn", "Sn", "Sn", "Rh", "Rh", "Sn", "Sn", "Sn", "Sn", "Rh", "Rh"], "cartesian_positions_angstrom": [[-1.827, 5.345, -16.524], [-6.162, 2.598, -16.531], [-3.024, 2.601, -15.444], [-4.96, 5.415, -15.441], [-0.996, 1.246, -14.356], [-0.586, 4.01, -14.334], [-2.995, 5.456, -12.968], [-4.963, 2.699, -12.969], [-1.778, 2.787, -12.576], [-6.183, 0.032, -12.576], [-3.145, 0.004, -10.724], [-4.815, 2.767, -10.722], [-1.624, 2.759, -10.671], [-6.337, 0.001, -10.67], [-3.226, 1.832, -10.055], [-4.735, 4.594, -10.055], [-1.576, 4.611, -10.037], [-0.007, 1.851, -10.035], [-3.197, 1.84, -8.111], [-4.768, 4.601, -8.111], [-1.584, 4.604, -8.102], [-0.004, 1.843, -8.101], [-3.181, 0.003, -7.452], [-4.784, 2.764, -7.452], [-6.364, 5.522, -7.456], [-1.6, 2.761, -7.456], [-3.185, 0.0, -5.511], [-4.783, 2.762, -5.511], [0.004, -0.0, -5.514], [-1.596, 2.761, -5.514], [-4.78, 4.603, -4.862], [-0.0, 1.841, -4.864], [-1.59, 4.603, -4.864], [-3.188, 1.842, -4.862], [-4.783, 4.602, -2.917], [0.0, 1.841, -2.917], [-1.594, 4.602, -2.917], [-3.188, 1.841, -2.917], [-3.188, 0.0, -2.277], [-4.783, 2.761, -2.277], [0.0, 0.0, -2.277], [-1.594, 2.761, -2.277], [-3.188, 0.0, -0.32], [-4.783, 2.761, -0.32], [0.0, 0.0, -0.32], [-1.594, 2.761, -0.32], [-4.783, 4.602, 0.32], [0.0, 1.841, 0.32], [-1.594, 4.602, 0.32], [-3.188, 1.841, 0.32], [-4.783, 4.602, 2.277], [0.0, 1.841, 2.277], [-1.594, 4.602, 2.277], [-3.188, 1.841, 2.277], [-3.188, 0.0, 2.917], [-4.783, 2.761, 2.917], [0.0, 0.0, 2.917], [-1.594, 2.761, 2.917], [-3.191, -0.002, 4.879], [-4.784, 2.76, 4.882], [-0.001, -0.002, 4.881], [-1.595, 2.762, 4.883], [-4.783, 4.602, 5.502], [-0.0, 1.838, 5.498], [-1.596, 4.605, 5.499], [-3.19, 1.838, 5.494], [-3.191, 1.836, 7.464], [-4.784, 4.604, 7.473], [-6.377, 1.835, 7.473], [-1.599, 4.606, 7.475], [-1.6, 2.761, 8.049], [-4.78, 2.762, 8.075], [-6.378, 5.516, 8.09], [-3.194, 0.004, 8.096], [-4.78, 2.755, 10.037], [-1.592, 2.753, 10.037], [-3.196, 0.006, 10.074], [-0.007, 5.509, 10.079], [-6.36, 1.835, 10.64], [-1.605, 4.618, 10.706], [-3.214, 1.831, 10.719], [-4.796, 4.588, 10.728], [-1.675, 2.819, 12.462], [-3.913, 4.121, 13.231], [-5.836, 1.583, 13.372], [-2.718, 1.423, 14.404], [-0.635, 4.27, 14.4], [-4.847, 0.08, 15.355], [-4.844, 2.856, 15.626], [-2.671, 4.211, 16.545], [-0.639, 1.494, 16.56], [-3.815, 1.459, 17.704], [-5.877, 4.253, 17.716], [-1.638, 2.851, 18.9], [-1.674, 0.09, 18.677], [-3.811, 4.221, 19.825], [-5.869, 1.473, 19.824], [-0.632, 4.227, 21.0], [-2.661, 1.432, 20.998], [-4.89, 0.086, 21.942], [-4.764, 2.848, 22.064]]}, "structure_relaxed_in_r2scan": {"lattice_angstrom": [[0.0, 5.523, 0.0], [-6.377, 0.0, 0.0], [-1.092, -1.228, 39.836]], "species": ["Sn", "Sn", "Sn", "Sn", "Rh", "Rh", "Sn", "Sn", "Ga", "Ga", "N", "N", "N", "N", "Ga", "Ga", "Ga", "Ga", "N", "N", "N", "N", "Ga", "Ga", "Ga", "Ga", "N", "N", "N", "N", "Ga", "Ga", "Ga", "Ga", "N", "N", "N", "N", "Ga", "Ga", "Ga", "Ga", "N", "N", "N", "N", "Ga", "Ga", "Ga", "Ga", "N", "N", "N", "N", "Ga", "Ga", "Ga", "Ga", "N", "N", "N", "N", "Ga", "Ga", "Ga", "Ga", "N", "N", "N", "N", "Ga", "Ga", "Ga", "Ga", "N", "N", "N", "N", "Ga", "Ga", "Ga", "Ga", "Rh", "Sn", "Sn", "Sn", "Sn", "Rh", "Rh", "Sn", "Sn", "Sn", "Sn", "Rh", "Rh", "Sn", "Sn", "Sn", "Sn", "Rh", "Rh"], "cartesian_positions_angstrom": [[-1.778, 5.535, -16.593], [-6.081, 2.801, -16.592], [-2.97, 2.706, -15.406], [-4.902, 5.612, -15.383], [-0.745, 1.409, -14.557], [-0.767, 4.162, -14.237], [-2.932, 5.642, -13.056], [-4.969, 2.682, -13.036], [-1.728, 2.696, -12.567], [-6.234, 0.105, -12.557], [-3.145, -0.008, -10.725], [-4.82, 2.768, -10.714], [-1.617, 2.756, -10.648], [-6.352, 0.015, -10.646], [-3.236, 1.823, -10.077], [-4.734, 4.593, -10.08], [-1.588, 4.61, -10.048], [0.002, 1.863, -10.022], [-3.199, 1.84, -8.107], [-4.772, 4.603, -8.11], [-1.587, 4.603, -8.093], [-0.006, 1.845, -8.078], [-3.185, 0.002, -7.466], [-4.783, 2.766, -7.463], [-6.367, 5.519, -7.466], [-1.606, 2.76, -7.464], [-3.187, 0.003, -5.509], [-4.783, 2.764, -5.506], [0.003, -0.0, -5.508], [-1.597, 2.763, -5.507], [-4.78, 4.605, -4.872], [-0.001, 1.842, -4.875], [-1.594, 4.605, -4.874], [-3.19, 1.843, -4.872], [-4.783, 4.602, -2.917], [0.0, 1.841, -2.917], [-1.594, 4.602, -2.917], [-3.188, 1.841, -2.917], [-3.188, 0.0, -2.277], [-4.783, 2.761, -2.277], [0.0, 0.0, -2.277], [-1.594, 2.761, -2.277], [-3.188, 0.0, -0.32], [-4.783, 2.761, -0.32], [0.0, 0.0, -0.32], [-1.594, 2.761, -0.32], [-4.783, 4.602, 0.32], [0.0, 1.841, 0.32], [-1.594, 4.602, 0.32], [-3.188, 1.841, 0.32], [-4.783, 4.602, 2.277], [0.0, 1.841, 2.277], [-1.594, 4.602, 2.277], [-3.188, 1.841, 2.277], [-3.188, 0.0, 2.917], [-4.783, 2.761, 2.917], [0.0, 0.0, 2.917], [-1.594, 2.761, 2.917], [-3.19, 0.001, 4.873], [-4.785, 2.763, 4.875], [-0.001, 0.001, 4.873], [-1.595, 2.764, 4.874], [-4.784, 4.606, 5.511], [-0.002, 1.841, 5.507], [-1.596, 4.606, 5.507], [-3.19, 1.842, 5.504], [-3.192, 1.841, 7.458], [-4.784, 4.607, 7.468], [-6.38, 1.837, 7.465], [-1.598, 4.604, 7.466], [-1.6, 2.761, 8.075], [-4.784, 2.762, 8.096], [-6.381, 5.517, 8.112], [-3.19, 0.005, 8.111], [-4.78, 2.759, 10.037], [-1.577, 2.751, 10.038], [-3.188, 0.01, 10.067], [-0.002, 5.516, 10.077], [-6.356, 1.839, 10.698], [-1.598, 4.62, 10.735], [-3.203, 1.839, 10.732], [-4.785, 4.593, 10.753], [-1.832, 2.92, 12.528], [-4.052, 4.231, 13.281], [-6.049, 1.622, 13.411], [-2.912, 1.543, 14.478], [-0.784, 4.308, 14.505], [-5.018, 0.154, 15.351], [-5.027, 2.92, 15.718], [-2.861, 4.308, 16.567], [-0.834, 1.574, 16.596], [-3.987, 1.576, 17.811], [-6.067, 4.317, 17.803], [-1.834, 2.939, 19.067], [-1.856, 0.172, 18.649], [-3.992, 4.311, 19.898], [-6.071, 1.551, 19.895], [-0.789, 4.321, 21.13], [-2.877, 1.544, 21.12], [-5.031, 0.188, 21.934], [-5.014, 2.945, 22.383]]}}, {"contact_face": "(112)", "contact_strains_percent": [5.2, 2.8], "area_angstrom2": 52.8, "formula": "Ga56N54Rh13Sn22", "electron_barrier_eV": 0.81, "hole_barrier_eV": 2.34, "interface_energy_J_per_m2": 1.59, "rough_electron_barrier_at_the_opposite_face_eV": null, "k_mesh": [6, 4, 1], "largest_force_eV_per_angstrom": 0.054, "relaxation_settled": true, "thickest_mixed_layer_angstrom": 0.6, "contact_atoms": 35, "contact_atoms_over_3.6_angstrom_from_the_semiconductors": 19, "structure_from_the_learned_potential": {"lattice_angstrom": [[0.0, 5.523, 0.0], [-9.565, 0.0, 0.0], [3.174, 1.753, 37.962]], "species": ["Sn", "Sn", "Sn", "Rh", "Rh", "Sn", "Rh", "Rh", "Sn", "Sn", "Sn", "Ga", "N", "N", "N", "N", "N", "N", "Ga", "Ga", "Ga", "Ga", "Ga", "Ga", "N", "N", "N", "N", "N", "N", "Ga", "Ga", "Ga", "Ga", "Ga", "Ga", "N", "N", "N", "N", "N", "N", "Ga", "Ga", "Ga", "Ga", "Ga", "Ga", "N", "N", "N", "N", "N", "N", "Ga", "Ga", "Ga", "Ga", "Ga", "Ga", "N", "N", "N", "N", "N", "N", "Ga", "Ga", "Ga", "Ga", "Ga", "Ga", "N", "N", "N", "N", "N", "N", "Ga", "Ga", "Ga", "Ga", "Ga", "Ga", "N", "N", "N", "N", "N", "N", "Ga", "Ga", "Ga", "Ga", "Ga", "Ga", "N", "N", "N", "N", "N", "N", "Ga", "Ga", "Ga", "Ga", "Ga", "Ga", "N", "N", "N", "N", "N", "N", "Ga", "Ga", "Ga", "Ga", "Ga", "Ga", "Rh", "Ga", "Rh", "Rh", "Sn", "Sn", "Sn", "Sn", "Rh", "Rh", "Sn", "Sn", "Sn", "Sn", "Rh", "Sn", "Rh", "Sn", "Sn", "Sn", "Rh", "Sn", "Rh", "Sn", "Sn"], "cartesian_positions_angstrom": [[-6.366, 2.502, -15.968], [-0.02, 4.283, -15.286], [-3.147, 4.287, -15.285], [-3.841, 1.51, -15.261], [-8.893, 1.516, -15.257], [-1.584, 1.33, -13.646], [-3.622, 5.323, -12.908], [-9.118, 5.318, -12.908], [-4.708, 2.689, -12.854], [-8.029, 2.689, -12.853], [-6.368, 5.416, -12.778], [-1.587, 3.768, -12.49], [-9.542, 5.513, -10.723], [-3.204, 5.514, -10.721], [-1.591, 2.857, -10.692], [-4.785, 2.735, -10.681], [-7.961, 2.734, -10.681], [-6.373, 5.488, -10.626], [-0.02, 1.836, -10.108], [-3.16, 1.837, -10.108], [-4.753, 4.591, -10.041], [-7.992, 4.59, -10.041], [-6.372, 1.815, -10.03], [-1.59, 4.681, -9.982], [-0.005, 1.841, -8.131], [-3.179, 1.841, -8.13], [-7.975, 4.594, -8.088], [-4.774, 4.595, -8.087], [-6.374, 1.836, -8.088], [-1.592, 4.622, -8.061], [-1.592, 2.761, -7.474], [-7.978, 2.754, -7.464], [-4.771, 2.755, -7.464], [-6.375, 5.511, -7.459], [-3.194, 0.014, -7.45], [-9.555, 0.014, -7.45], [-6.375, -0.003, -5.508], [-7.972, 2.758, -5.511], [-3.19, 0.004, -5.502], [-4.779, 2.758, -5.51], [0.004, 0.004, -5.502], [-1.593, 2.762, -5.516], [-7.969, 4.6, -4.868], [-0.0, 1.844, -4.866], [-4.782, 4.6, -4.868], [-6.376, 1.84, -4.87], [-1.593, 4.603, -4.871], [-3.185, 1.844, -4.866], [-7.971, 4.602, -2.917], [0.0, 1.841, -2.917], [-4.783, 4.602, -2.917], [-6.377, 1.841, -2.917], [-1.594, 4.602, -2.917], [-3.188, 1.841, -2.917], [-6.377, 0.0, -2.277], [-7.971, 2.761, -2.277], [-3.188, 0.0, -2.277], [-4.783, 2.761, -2.277], [0.0, 0.0, -2.277], [-1.594, 2.761, -2.277], [-6.377, 0.0, -0.32], [-7.971, 2.761, -0.32], [-3.188, 0.0, -0.32], [-4.783, 2.761, -0.32], [0.0, 0.0, -0.32], [-1.594, 2.761, -0.32], [-7.971, 4.602, 0.32], [0.0, 1.841, 0.32], [-4.783, 4.602, 0.32], [-6.377, 1.841, 0.32], [-1.594, 4.602, 0.32], [-3.188, 1.841, 0.32], [-7.971, 4.602, 2.277], [0.0, 1.841, 2.277], [-4.783, 4.602, 2.277], [-6.377, 1.841, 2.277], [-1.594, 4.602, 2.277], [-3.188, 1.841, 2.277], [-6.377, 0.0, 2.917], [-7.971, 2.761, 2.917], [-3.188, 0.0, 2.917], [-4.783, 2.761, 2.917], [0.0, 0.0, 2.917], [-1.594, 2.761, 2.917], [-6.37, -0.002, 4.875], [-7.973, 2.76, 4.881], [-3.19, 0.0, 4.879], [-4.775, 2.761, 4.881], [-0.009, -0.003, 4.875], [-1.604, 2.762, 4.881], [-7.972, 4.613, 5.483], [-0.012, 1.839, 5.49], [-4.776, 4.601, 5.51], [-6.367, 1.84, 5.49], [-1.603, 4.602, 5.51], [-3.189, 1.832, 5.52], [-7.974, 4.622, 7.444], [-0.017, 1.841, 7.456], [-6.364, 1.84, 7.457], [-1.605, 4.599, 7.48], [-4.776, 4.6, 7.48], [-3.191, 1.818, 7.5], [-7.973, 2.772, 7.988], [-0.011, 5.521, 8.082], [-6.37, 5.521, 8.082], [-1.605, 2.766, 8.094], [-4.776, 2.767, 8.094], [-3.191, 5.497, 8.155], [-7.976, 2.794, 9.938], [-0.011, 0.017, 10.047], [-6.376, 0.015, 10.046], [-4.768, 2.758, 10.076], [-1.619, 2.758, 10.076], [-3.194, 5.468, 10.16], [-6.388, 1.865, 10.591], [0.002, 1.866, 10.592], [-3.194, 1.81, 10.646], [-7.976, 4.645, 10.646], [-1.529, 4.571, 10.884], [-4.858, 4.571, 10.883], [-7.976, 2.836, 12.348], [-3.196, 5.43, 13.023], [-1.002, 4.26, 13.376], [-5.381, 4.257, 13.377], [-0.198, 1.298, 13.44], [-6.196, 1.292, 13.439], [-3.193, 2.63, 13.83], [-7.978, 4.05, 14.643], [-5.524, 2.514, 15.723], [-0.88, 2.517, 15.723], [-1.674, 5.236, 15.795], [-4.724, 5.238, 15.795], [-7.981, 1.146, 16.358], [-3.2, 2.394, 17.254], [-0.826, 0.934, 18.068], [-6.427, 3.672, 18.031], [-5.567, 0.94, 18.07], [-9.541, 3.672, 18.033], [-3.198, 4.979, 18.857], [-7.981, 0.778, 19.578], [-5.596, 4.825, 20.363], [-1.622, 2.033, 20.445], [-0.804, 4.832, 20.371], [-4.775, 2.037, 20.445], [-7.978, 3.374, 21.141]]}, "structure_relaxed_in_r2scan": {"lattice_angstrom": [[0.0, 5.523, 0.0], [-9.565, 0.0, 0.0], [3.117, 1.779, 38.008]], "species": ["Sn", "Sn", "Sn", "Rh", "Rh", "Sn", "Rh", "Rh", "Sn", "Sn", "Sn", "Ga", "N", "N", "N", "N", "N", "N", "Ga", "Ga", "Ga", "Ga", "Ga", "Ga", "N", "N", "N", "N", "N", "N", "Ga", "Ga", "Ga", "Ga", "Ga", "Ga", "N", "N", "N", "N", "N", "N", "Ga", "Ga", "Ga", "Ga", "Ga", "Ga", "N", "N", "N", "N", "N", "N", "Ga", "Ga", "Ga", "Ga", "Ga", "Ga", "N", "N", "N", "N", "N", "N", "Ga", "Ga", "Ga", "Ga", "Ga", "Ga", "N", "N", "N", "N", "N", "N", "Ga", "Ga", "Ga", "Ga", "Ga", "Ga", "N", "N", "N", "N", "N", "N", "Ga", "Ga", "Ga", "Ga", "Ga", "Ga", "N", "N", "N", "N", "N", "N", "Ga", "Ga", "Ga", "Ga", "Ga", "Ga", "N", "N", "N", "N", "N", "N", "Ga", "Ga", "Ga", "Ga", "Ga", "Ga", "Rh", "Ga", "Rh", "Rh", "Sn", "Sn", "Sn", "Sn", "Rh", "Rh", "Sn", "Sn", "Sn", "Sn", "Rh", "Sn", "Rh", "Sn", "Sn", "Sn", "Rh", "Sn", "Rh", "Sn", "Sn"], "cartesian_positions_angstrom": [[-6.364, 2.384, -16.054], [-0.081, 4.294, -15.342], [-3.125, 4.288, -15.377], [-3.765, 1.509, -15.347], [-8.957, 1.512, -15.306], [-1.594, 1.321, -13.772], [-3.578, 5.29, -12.919], [-9.188, 5.288, -12.901], [-4.642, 2.68, -12.895], [-8.102, 2.693, -12.886], [-6.38, 5.456, -12.776], [-1.604, 3.692, -12.44], [-9.557, 5.524, -10.696], [-3.201, 5.524, -10.704], [-1.596, 2.857, -10.65], [-4.781, 2.737, -10.701], [-7.973, 2.738, -10.696], [-6.379, 5.492, -10.633], [-0.019, 1.838, -10.094], [-3.173, 1.836, -10.095], [-4.751, 4.593, -10.056], [-8.005, 4.594, -10.052], [-6.376, 1.826, -10.051], [-1.597, 4.695, -9.969], [-0.006, 1.843, -8.114], [-3.184, 1.842, -8.115], [-7.975, 4.594, -8.091], [-4.78, 4.594, -8.094], [-6.377, 1.839, -8.099], [-1.595, 4.625, -8.043], [-1.595, 2.762, -7.468], [-7.977, 2.756, -7.466], [-4.777, 2.756, -7.467], [-6.377, 5.513, -7.471], [-3.201, 0.012, -7.448], [-9.555, 0.013, -7.448], [-6.377, -0.002, -5.512], [-7.972, 2.759, -5.509], [-3.193, 0.003, -5.498], [-4.782, 2.76, -5.509], [0.004, 0.004, -5.498], [-1.595, 2.761, -5.509], [-7.969, 4.601, -4.872], [-0.001, 1.844, -4.869], [-4.785, 4.601, -4.872], [-6.377, 1.839, -4.874], [-1.594, 4.604, -4.874], [-3.189, 1.844, -4.869], [-7.971, 4.602, -2.917], [0.0, 1.841, -2.917], [-4.783, 4.602, -2.917], [-6.377, 1.841, -2.917], [-1.594, 4.602, -2.917], [-3.188, 1.841, -2.917], [-6.377, 0.0, -2.277], [-7.971, 2.761, -2.277], [-3.188, 0.0, -2.277], [-4.783, 2.761, -2.277], [0.0, 0.0, -2.277], [-1.594, 2.761, -2.277], [-6.377, 0.0, -0.32], [-7.971, 2.761, -0.32], [-3.188, 0.0, -0.32], [-4.783, 2.761, -0.32], [0.0, 0.0, -0.32], [-1.594, 2.761, -0.32], [-7.971, 4.602, 0.32], [0.0, 1.841, 0.32], [-4.783, 4.602, 0.32], [-6.377, 1.841, 0.32], [-1.594, 4.602, 0.32], [-3.188, 1.841, 0.32], [-7.971, 4.602, 2.277], [0.0, 1.841, 2.277], [-4.783, 4.602, 2.277], [-6.377, 1.841, 2.277], [-1.594, 4.602, 2.277], [-3.188, 1.841, 2.277], [-6.377, 0.0, 2.917], [-7.971, 2.761, 2.917], [-3.188, 0.0, 2.917], [-4.783, 2.761, 2.917], [0.0, 0.0, 2.917], [-1.594, 2.761, 2.917], [-6.367, -0.006, 4.87], [-7.968, 2.757, 4.876], [-3.185, -0.004, 4.878], [-4.772, 2.759, 4.878], [-0.005, -0.005, 4.87], [-1.6, 2.758, 4.877], [-7.968, 4.609, 5.489], [-0.007, 1.836, 5.494], [-4.774, 4.598, 5.517], [-6.364, 1.836, 5.495], [-1.597, 4.598, 5.516], [-3.185, 1.829, 5.525], [-7.965, 4.617, 7.439], [-0.008, 1.834, 7.449], [-6.357, 1.834, 7.449], [-1.594, 4.594, 7.478], [-4.77, 4.592, 7.48], [-3.181, 1.816, 7.493], [-7.965, 2.764, 8.0], [0.001, 5.517, 8.098], [-6.367, 5.516, 8.099], [-1.592, 2.757, 8.111], [-4.771, 2.755, 8.111], [-3.182, 5.492, 8.161], [-7.962, 2.778, 9.929], [0.011, 0.008, 10.053], [-6.373, 0.002, 10.053], [-4.766, 2.74, 10.08], [-1.59, 2.744, 10.08], [-3.176, 5.456, 10.146], [-6.394, 1.851, 10.64], [0.035, 1.854, 10.642], [-3.176, 1.8, 10.655], [-7.966, 4.614, 10.686], [-1.501, 4.56, 10.889], [-4.846, 4.561, 10.879], [-7.965, 2.836, 12.419], [-3.147, 5.438, 12.974], [-0.981, 4.286, 13.385], [-5.314, 4.271, 13.365], [-0.233, 1.379, 13.507], [-6.131, 1.324, 13.459], [-3.192, 2.673, 13.86], [-7.882, 4.111, 14.675], [-5.654, 2.6, 15.748], [-1.146, 2.532, 15.741], [-1.717, 5.276, 15.807], [-4.676, 5.217, 15.815], [-7.929, 1.048, 16.396], [-3.316, 2.42, 17.338], [-0.596, 0.938, 18.015], [-6.499, 3.736, 18.05], [-5.562, 0.918, 18.046], [-9.573, 3.711, 18.007], [-3.304, 4.947, 18.89], [-7.947, 0.877, 19.588], [-5.669, 4.884, 20.416], [-1.647, 2.039, 20.342], [-0.984, 4.869, 20.37], [-4.817, 2.057, 20.414], [-8.031, 3.456, 21.03]]}}], "notes_on_the_results": {"known_limit": "This design's search didn't favour stoichiometric faces.", "why_null": "Values of rough_electron_barrier_at_the_opposite_face_eV that aren't known to be sound are left out.", "notes": ["the search could add or remove atoms at the chemical potentials given, as if from a reservoir, and the interface energy includes what that gained; had the two crystals been their only source, with pure elements left over, the same cells would give 1.90 J/m², or less if those elements reacted in turn"]}, "run_times": ["structure search with the learned potential PET-MAD, 4 runs (68 to 152 atoms): 353 to 914 s each on 16 vCPUs (AMD EPYC).", "r²SCAN relaxation in our DFT code, 3 runs (68 to 145 atoms): 92 to 221 s each on 16 vCPUs (AMD EPYC).", "r²SCAN single point in our DFT code (68 atoms): 220 s on 16 vCPUs (AMD EPYC).", "r²SCAN single point in our DFT code, 2 runs (101 to 145 atoms): 95 to 231 s each on 16 vCPUs (AMD EPYC).", "structure search with the learned potential PET-MAD (144 atoms): 722 s on 16 vCPUs (Intel Xeon)."]}